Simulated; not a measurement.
{"formula": "La6PdIn3", "space_group": "P2_1/m", "property": "Bader charges", "method": {"name": "r²SCAN, with Bader's analysis of the density", "program": "our DFT code", "known_error": "In our tests on over 100 crystals, our DFT code's and VASP's mean charges of an element differed by 0.01 e in the median, and by about 0.3 e at most, in perchlorates, where our DFT code's match a calculation with all the electrons."}, "notes": ["Sites are numbered by element in the order of the structure's list, and are given only where an element's atoms differ by 0.05 e or more.", "A Bader charge is not an oxidation state: in a salt it's usually smaller, and in an alloy it also counts how the atoms share the space.", "Our own script averages the atoms' charges, and gives any maximum of the density on a bond between two like atoms of a non-metal or metalloid to those atoms.", "Electrons between the atoms, as in an electride, count as an atom's unless the density has a maximum there."], "structure": {"cell": {"a": 9.931, "b": 5.336, "c": 12.028, "beta": 106.31}, "sites": [["La", "2e", 0.0265, 0.25, 0.4141], ["La", "2e", 0.2697, 0.25, 0.0111], ["La", "2e", 0.3784, 0.25, 0.3593], ["La", "2e", 0.4141, 0.25, 0.6317], ["La", "2e", 0.6264, 0.25, 0.1537], ["La", "2e", 0.8402, 0.25, 0.8237], ["Pd", "2e", 0.5622, 0.25, 0.8872], ["In", "2e", 0.1313, 0.25, 0.7298], ["In", "2e", 0.7303, 0.25, 0.5222], ["In", "2e", 0.9596, 0.25, 0.121]], "relaxed_in": "r²SCAN", "starting_structure": "a calculated one from the Alexandria database"}, "values": {"mean_charges_e": {"La": 0.98, "Pd": -1.86, "In": -1.33}, "charges_of_unlike_sites_e": {"La1": 1.11, "La2": 1.09, "La3": 0.55, "La4": 0.83, "La5": 1.15, "La6": 1.11, "In1": -1.19, "In2": -1.56, "In3": -1.24}, "mean_basin_volumes_Å3": {"La": 27.3, "Pd": 32.1, "In": 36.7}}, "ground_state": {"method": "r²SCAN", "program": "our DFT code", "energy_above_hull_meV_per_atom": 69, "magnetic_order": "none"}, "run_times": {"this_property": ["Our DFT code, r²SCAN single point with Bader charges (20 atoms, 144 k-points): 53 s on 16 vCPUs (Intel Xeon)."]}}